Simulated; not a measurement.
{"formula": "Ba2Mg2Zn3", "space_group": "C2/m", "property": "orbital make-up of the electronic states", "method": {"name": "r²SCAN, with Löwdin's projections of the states", "program": "our DFT code", "known_error": "In our tests on 61 crystals, our DFT code and VASP agreed within 0.05 eV on a centre and 1 point on a share nine times in ten, but another choice of orbitals often changes a share by 10 to 60% of itself, and typically moves a centre by 0.1 eV, or by 0.3 for an early metal's d and 0.7 for a metal's p."}, "notes": ["Our DFT code projects the states on free atoms' orbitals, made orthogonal by Löwdin's method, and our own script averages over energy, so counts and shares are approximate.", "A shell's centre is the mean energy of the middle 80% of its filled states, over all its element's atoms, and its marks are the means around their 10% and 90% points. Its count includes its share of the bonds, so a formally empty shell has one too.", "In our tests against measurement (in arXiv:1505.05245 and arXiv:2007.11150), r²SCAN put the d states of Zn and Cd 1.6 to 3.2 eV too high.", "Energies are from the Fermi level, and states are counted down to −17 eV. A shell may have gaps between its marks, so its centre is a mean and needn't be a level. Weight in a distant band can pull a mark far out, and the centre too.", "Densities of states are of both spins, and are converged to about 5%, except beside narrow peaks and in dips. Those at the Fermi level are averaged over about 0.1 eV, so beside a steep edge they take in its tail.", "The empty d shell of Ba is projected on for the shares, and not for the counts.", "The d shell of Ba is wide enough to take in part of the neighbours' states, so its weight at the Fermi level can be too high.", "These states are calculated without spin–orbit coupling, which would split Ba 5p."], "caution": "Some of these results are doubtful; see the notes after them.", "structure": {"cell": {"a": 12.607, "b": 4.862, "c": 7.45, "beta": 126.05}, "sites": [["Ba", "4i", 0.3356, 0, 0.2144], ["Mg", "4i", 0.3602, 0, 0.7243], ["Zn", "2a", 0, 0, 0], ["Zn", "4i", 0.0686, 0, 0.3986]], "relaxed_in": "r²SCAN", "starting_structure": "a calculated one from the Alexandria database"}, "values": {"filled_shells": {"Ba 5p": {"electrons_per_atom": 6.0, "centre_eV": -14.03, "lower_mark_eV": -14.6, "upper_mark_eV": -13.6}, "Zn 3d": {"electrons_per_atom": 10.0, "centre_eV": -7.24, "lower_mark_eV": -7.6, "upper_mark_eV": -7.0}}, "states_at_the_fermi_level_per_eV_per_atom": 0.63, "mean_states_per_eV_per_atom_in_ranges_from_the_fermi_level": {"−1.5 to 0 eV": 0.52, "−0.3 to 0 eV": 0.65, "0 to 0.3 eV": 0.61, "0 to 1.5 eV": 0.54}, "shares_at_the_fermi_level_percent": {"Ba 5d": 52, "the rest": 48}, "states_at_the_fermi_level_per_eV_per_atom_of_its_element": {"Ba 5d": 1.13, "Zn 3d": 0.007}}, "ground_state": {"method": "r²SCAN", "program": "our DFT code", "energy_above_hull_meV_per_atom": 72, "magnetic_order": "none"}, "notes_on_the_results": {"notes": ["Within 1.5 eV of the Fermi level the density of states, per eV and atom and averaged over about 0.1 eV, is highest (0.78) at −0.55 eV. It stays above half of that from −0.88 to +0.93 eV. Within 1.5 eV of the Fermi level it is lowest (0.31) at −1.40 eV.", "The rest of the states lies in shells that aren't named, such as most elements' outer s, or in no orbital, as between the atoms. At the Fermi level it is so large that the named shells are a poor description. Most metals' empty p shells aren't projected on, so their neighbours' counts and shares take in part of that weight."]}, "run_times": {"this_property": ["Our DFT code, r²SCAN single point with density of states, 2 runs (7 atoms, 9×9×9 k-mesh, 16×16×16 k-mesh for the density of states): 41 to 53 s each on 16 vCPUs (AMD EPYC).", "Of these, the runs added for the analysis of the shells (methods run: r²SCAN) used 11 vCPU-minutes.", "Of these, the runs added for the analysis of the Fermi level (methods run: r²SCAN) used 14 vCPU-minutes.", "A calculation may also rest on runs that weren't added for it."]}}